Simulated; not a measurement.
{"formula": "CsNaSn2Br6", "space_group": "R3", "property": "refractive index and optical absorption", "method": {"name": "r²SCAN+rVV10 by independent particles, moved to HSE06's gap, without excitons, local fields, phonons or spin–orbit coupling", "program": "dft", "known_error": "In our tests on 54 crystals with direct gaps over 1.2 eV, it missed the refractive index measured below the gap by 3% on average, while Abbe numbers were about a quarter too high, and absorption near the edge was often only half the measured."}, "notes": ["The onsets share the error of HSE06's gap. In our tests on 31 oxides and halides of Zn, Cd, Ga, In, Ge, Sn or Sb, HSE06's gap was nearly always narrower than the measured one, by 0.55 eV on average.", "If this is a halide perovskite, its gap with the coupling is far too narrow: in our tests by 0.5 eV with germanium, and in static cubic cells by 1.1 to 2.1 with tin and 1.5 with lead.", "The remaining notes are on the crystal's structure and ground state.", "The gap of a halide in r²SCAN+rVV10 is typically 25 to 35% too narrow, by our tests.", "With spin–orbit coupling a gap in r²SCAN+rVV10 is usually too narrow, so it needn't be nearer the real one than the gap without."], "caution": "Some of these results are doubtful; see the notes after them.", "values": {"refractive_index_at_long_wavelengths": 2.1, "electronic_permittivity": 4.41, "refractive_index_at_589_nm": 2.31, "refractive_index_at_589_nm_by_polarisation": {"across c": 2.3, "along c": 2.34}, "birefringence_at_long_wavelengths": 0.023, "birefringence_at_589_nm": 0.041, "abbe_number": null, "onset_of_direct_absorption_at_1_per_μm_eV": 2.43, "onset_above_band_gap_eV": 0.11, "onset_of_direct_absorption_at_10_per_μm_eV": 2.94, "direct_absorption_at_589_nm_per_μm": 0, "efficiency_of_an_ideal_solar_cell_0.5_μm_thick_by_direct_absorption_percent": 13.0}, "structure": {"cell": {"a": 7.759, "c": 21.002}, "sites": [["Cs", "3a", 0, 0, 0], ["Na", "3a", 0, 0, 0.4688], ["Sn", "3a", 0, 0, 0.2678], ["Sn", "3a", 0, 0, 0.783], ["Br", "9b", -0.0002, 0.5557, 0.0416], ["Br", "9b", 0.0283, 0.3622, 0.8652]], "relaxed_in": "r²SCAN+rVV10", "starting_structure": "a calculated one from the Alexandria database"}, "ground_state": {"method": "r²SCAN+rVV10", "program": "dft", "energy_above_hull_meV_per_atom": 62, "magnetic_order": "none"}, "notes_on_the_results": {"notes": ["Every transition is moved up by 0.34 eV, which makes the least direct gap 2.42 eV, as in HSE06. The band gap in HSE06 is 2.32 eV, and without phonons nothing is absorbed between the two.", "The transition across r²SCAN+rVV10's least direct gap, at Γ, is allowed: its Kane energy 2|p|²/m is 2.41 eV, as a mean over polarisations (0.00 across c and 7.2 along c). Another strong transition lies only 0.08 eV higher, and isn't counted.", "Up to 9 eV, the mean ε₂, smoothed by 0.1 eV, has peaks of 4.7 at 3.6 eV and 4.1 at 5.7 eV.", "The mean index rises by 0.2907 from 656 to 486 nm, for an Abbe number of 4.5, which doesn't count, since the crystal absorbs at or near those wavelengths.", "Sunlight (AM1.5G) offers 8.7 mA/cm² above the band gap of 2.32 eV, of which a film 500 nm thick on a mirror, with no reflection at its front, absorbs 7.0 by direct transitions. With only the radiative loss of a perfect absorber with that gap, a film's efficiency would be 13.0%.", "Spin–orbit coupling, which is left out, narrows the least direct gap by 0.24 eV, and may move the onsets by as much."]}, "run_times": {"this_property": ["HSE06 single point with band energies (10 atoms, 3×3×3 k-mesh, bands at 2 k-points): 26 s on 16 vCPUs (Intel Xeon).", "r²SCAN+rVV10 single point with independent-particle optics (10 atoms, 4×4×4 k-mesh, 106 bands, k·p interpolation between the k-points): 54 s on 4 vCPUs (Intel Xeon).", "r²SCAN+rVV10 single point with independent-particle optics (10 atoms, 4×4×4 k-mesh, 1 k-point for the optics, 22 empty bands): 60 s on 4 vCPUs (Intel Xeon).", "Together these used 15 vCPU-minutes."]}}